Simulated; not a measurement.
{"material": "amorphous Hf₅₈Si₃₂Lu₁₀ oxide", "family": "amorphous high-κ oxides", "design": {"base": "Hf", "second": "Lu", "second_percent": 10, "third": "Si", "third_percent": 32, "fourth": null, "fourth_percent": 0, "nitrogen": 0}, "nominal_atomic_percent": {"Hf": 19.66, "Lu": 3.39, "O": 66.1, "Si": 10.85}, "method": "One cell of this glass, which learned potentials quenched from the melt and DFT then relaxed. One cell's values scatter about the glass's. Springs kept the hot anions from pairing. So fast a quench leaves more disorder than a real glass has, and the composition may really crystallise or unmix. VASP then calculated the cells in r²SCAN+rVV10 at one k-point, without spin. A cell counts as relaxed if no force is over 0.15 eV/Å. A learned potential proposes how the ions follow a strain or a field, and directions in which it slides are pinned. That can leave one cell's modulus a fifth too high. The moduli are Voigt's averages, an upper bound. Neighbours are counted within 1.32 times the cation's usual distance to its three nearest anions, and their means are over the cations. The mean bond length averages each kind of bond's median. The formation energy is from the elements' crystals and molecules, whose runs had their own cutoff and k-meshes, with no correction. The electrons' responses are plain r²SCAN's. The spectrum is of independent electrons on a finer mesh, with the empty bands raised by HSE06's shift. Tauc's line is fitted where α is 30,000 to 200,000 per cm, and no gap is given where it ends well below the cells' lowest transitions. The index is at 633 nm, from ε∞ in a finite field, with that spectrum's dispersion.", "check_against_measurements": {"summary": "Against measurements on dense films and bulk glasses of oxides and oxynitrides, this method's mean error, and its root-mean-square error in a change, were: density 1% low and 5% (45 cases); Young's modulus 18% low and 21% (29 cases); index 1% high and 3% (34 cases); dielectric constant κ 3% low and 37% (76 cases); Tauc gap 13% low and 23% (31 cases, and 1 with no value). Over amorphous materials of all sorts, they were 1% high and 2% for 50 bond lengths, and 1% high and 13% for 53 coordination numbers. No formation energy or thermal conductivity was compared.", "properties": {"density": {"bar": "met", "least_change_taken_as_resolved": "12%"}, "Young's modulus": {"bar": "missed, with an error in a change of 21% (23% among films), against a bar of 11% and 64% for predicting no change", "least_change_taken_as_resolved": "26%"}, "refractive index": {"bar": "missed, with an error in a change of 4.1% among films, against a bar of 3.5% and 19% for predicting no change", "least_change_taken_as_resolved": "7%"}, "dielectric constant κ": {"bar": "missed, with an error in a change of 37% (45% among films), against a bar of 15% and 90% for predicting no change", "least_change_taken_as_resolved": "57%"}, "Tauc gap": {"bar": "missed, with an error in a change of 23%, against a bar of 9% and 39% for predicting no change", "least_change_taken_as_resolved": "26%"}, "mean bond length": {"bar": "missed, with an error in a change of 2.7% among films, against a bar of 2% and 22% for predicting no change", "least_change_taken_as_resolved": "4%"}, "mean coordination number": {"bar": "missed, with an error in a change of 13% (15% among films), against a bar of 10% and 69% for predicting no change", "least_change_taken_as_resolved": "17%"}}}, "atoms_in_the_cell": {"Hf": 20, "Lu": 4, "O": 68, "Si": 11}, "density_g_per_cm3": 7.36, "youngs_modulus_gpa": 129.436, "mean_coordination": 5.886, "mean_bond_length_angstrom": 2.03, "formation_energy_ev_per_atom": -3.472, "static_dielectric_constant": 13.197, "refractive_index": 1.92, "tauc_gap_ev": 5.619, "bulk_modulus_gpa": 108.33, "shear_modulus_gpa": 49.75, "electronic_dielectric_constant": 3.597, "hse06_gap_between_levels_at_gamma_ev": 5.574, "failures": [], "structure_from_the_learned_potential": {"cubic_cell_side_angstrom": 10.934, "positions_angstrom": {"Hf": [[6.701, 8.236, 9.72], [10.181, 5.019, 6.16], [9.921, 9.759, 4.66], [8.831, 2.117, 6.51], [4.071, 3.238, 5.894], [4.648, 6.484, 4.456], [6.857, 9.804, 6.814], [7.602, 5.297, 1.195], [3.878, 7.04, 9.76], [6.844, 5.625, 7.365], [0.948, 5.929, 10.521], [10.476, 6.346, 2.763], [1.499, 7.139, 5.335], [8.168, 0.516, 9.604], [10.117, 2.798, 1.362], [9.654, 7.72, 7.979], [0.818, 10.488, 7.693], [8.12, 4.099, 4.136], [10.829, 2.379, 9.097], [0.535, 1.84, 4.637]], "Lu": [[3.822, 8.257, 2.062], [2.163, 4.318, 3.219], [3.65, 10.892, 5.424], [7.522, 7.563, 3.953]], "O": [[9.814, 1.563, 10.671], [6.672, 10.086, 9.002], [1.042, 5.524, 1.648], [3.993, 5.919, 2.239], [6.064, 10.785, 5.178], [2.38, 6.15, 8.667], [1.401, 5.136, 6.49], [9.921, 3.287, 4.762], [10.332, 9.388, 6.858], [5.793, 4.587, 0.748], [2.957, 3.595, 7.87], [5.528, 7.933, 3.293], [2.155, 8.981, 6.431], [9.098, 5.921, 4.517], [10.116, 0.618, 8.303], [6.855, 1.918, 10.017], [5.464, 4.297, 6.697], [1.63, 1.39, 8.574], [4.983, 8.143, 0.106], [3.393, 3.445, 1.481], [5.585, 6.784, 8.741], [0.066, 7.195, 9.29], [8.185, 9.027, 5.409], [6.859, 4.531, 9.07], [9.909, 6.135, 0.394], [8.114, 4.131, 6.216], [6.875, 5.326, 3.11], [3.987, 1.445, 7.291], [8.966, 5.832, 7.668], [3.358, 5.29, 10.727], [8.716, 10.051, 3.069], [1.035, 9.805, 9.658], [7.703, 0.615, 7.298], [2.879, 7.457, 3.877], [3.466, 8.603, 8.615], [7.54, 6.984, 0.155], [8.769, 7.398, 2.118], [0.691, 4.399, 9.052], [6.552, 0.686, 2.736], [9.267, 4.485, 2.372], [7.527, 7.997, 7.763], [3.491, 2.156, 10.092], [1.927, 9.593, 1.364], [2.204, 2.865, 4.946], [8.832, 8.552, 9.943], [3.94, 4.638, 4.462], [3.584, 6.934, 6.272], [10.635, 3.014, 7.056], [9.817, 0.734, 5.336], [8.922, 1.617, 2.314], [0.735, 0.128, 3.382], [1.059, 2.849, 0.092], [10.635, 8.512, 0.806], [6.367, 6.609, 5.554], [1.538, 0.488, 6.004], [8.739, 2.722, 8.626], [2.114, 7.622, 0.028], [8.459, 3.777, 0.104], [0.648, 2.776, 2.763], [7.904, 10.702, 0.576], [2.494, 1.087, 1.479], [4.788, 9.308, 6.542], [7.357, 2.221, 4.756], [0.071, 8.099, 3.989], [4.751, 1.824, 4.559], [0.703, 5.547, 4.25], [3.306, 10.282, 3.357], [10.739, 6.994, 6.418]], "Si": [[1.096, 8.951, 0.07], [7.613, 3.304, 9.691], [9.207, 7.663, 0.413], [3.56, 8.377, 7.05], [6.231, 1.152, 4.257], [2.054, 10.804, 2.461], [2.573, 2.361, 0.513], [8.027, 0.25, 2.112], [3.11, 2.05, 8.508], [1.864, 4.827, 7.974], [4.248, 4.834, 1.065]]}}, "structure_relaxed_by_dft": {"cubic_cell_side_angstrom": 10.853, "positions_angstrom": {"Hf": [[6.625, 8.205, 9.676], [10.132, 5.0, 6.088], [9.934, 9.726, 4.694], [8.707, 2.156, 6.451], [4.039, 3.241, 5.82], [4.742, 6.369, 4.359], [6.828, 9.741, 6.782], [7.529, 5.261, 1.201], [3.831, 6.992, 9.707], [6.821, 5.669, 7.312], [0.955, 5.799, 10.465], [10.391, 6.385, 2.748], [1.563, 7.052, 5.311], [8.154, 0.47, 9.534], [9.987, 2.779, 1.384], [9.605, 7.678, 7.939], [0.864, 10.412, 7.687], [7.961, 4.195, 4.157], [10.745, 2.378, 9.021], [0.474, 1.894, 4.659]], "Lu": [[3.758, 8.208, 2.047], [2.121, 4.312, 3.195], [3.625, 10.81, 5.417], [7.501, 7.711, 3.875]], "O": [[9.755, 1.558, 10.607], [6.614, 10.027, 8.921], [1.05, 5.529, 1.671], [4.015, 5.902, 2.129], [6.055, 10.719, 5.148], [2.346, 6.152, 8.573], [1.487, 5.072, 6.372], [9.767, 3.314, 4.711], [10.319, 9.322, 6.818], [5.756, 4.484, 0.684], [3.007, 3.587, 7.833], [5.48, 7.954, 3.275], [2.187, 8.915, 6.347], [9.0, 5.976, 4.478], [10.07, 0.585, 8.285], [6.814, 1.855, 9.92], [5.424, 4.389, 6.519], [1.651, 1.399, 8.525], [4.971, 8.095, 0.123], [3.369, 3.395, 1.501], [5.51, 6.766, 8.66], [0.063, 7.158, 9.311], [8.204, 8.99, 5.465], [6.751, 4.453, 8.928], [9.837, 5.964, 0.375], [8.044, 4.169, 6.21], [6.673, 5.354, 3.107], [4.003, 1.419, 7.24], [8.94, 5.803, 7.644], [3.296, 5.182, 10.593], [8.584, 9.83, 3.1], [0.995, 9.726, 9.657], [7.671, 0.632, 7.278], [2.877, 7.284, 3.813], [3.399, 8.562, 8.569], [7.545, 6.792, 10.784], [8.584, 7.241, 1.999], [0.672, 4.37, 8.887], [6.51, 0.67, 2.695], [9.092, 4.437, 2.392], [7.483, 7.919, 7.74], [3.496, 2.13, 10.051], [1.845, 9.48, 1.412], [2.176, 2.855, 4.948], [8.789, 8.556, 9.884], [3.938, 4.557, 4.328], [3.618, 6.861, 6.21], [10.592, 2.939, 6.918], [9.685, 0.764, 5.299], [8.926, 1.478, 2.325], [0.658, 0.122, 3.403], [1.049, 2.952, 0.083], [10.549, 8.301, 0.889], [6.4, 6.668, 5.5], [1.489, 0.473, 5.967], [8.706, 2.748, 8.553], [2.116, 7.526, 0.066], [8.352, 3.726, 0.115], [0.616, 2.765, 2.763], [7.845, 10.537, 0.58], [2.357, 1.06, 1.437], [4.794, 9.235, 6.531], [7.265, 2.263, 4.709], [0.097, 8.051, 3.95], [4.692, 1.806, 4.497], [0.618, 5.5, 4.238], [3.241, 10.226, 3.347], [10.739, 6.937, 6.424]], "Si": [[1.055, 8.816, 0.108], [7.526, 3.266, 9.606], [9.144, 7.509, 0.32], [3.574, 8.29, 7.007], [6.177, 1.157, 4.205], [1.967, 10.722, 2.468], [2.53, 2.355, 0.515], [7.98, 0.154, 2.116], [3.142, 2.039, 8.462], [1.897, 4.805, 7.881], [4.221, 4.759, 1.013]]}}, "run_times": ["melt and quench on the learned potential PET-MAD-S 1.6 (with VASP's single points, to correct its pressure), 6 runs (98 to 103 atoms): 7,475 to 9,192 s each on 4 vCPUs (AMD EPYC).", "r²SCAN+rVV10 relaxation in VASP, 6 runs (98 to 103 atoms): 623 to 1,482 s each on 16 vCPUs (AMD EPYC, Intel Xeon).", "r²SCAN response to a field in VASP, 4 runs (98 to 103 atoms): 1,485 to 2,884 s each on 16 vCPUs (AMD EPYC, Intel Xeon).", "r²SCAN+rVV10 force constants in VASP, 4 runs (98 to 103 atoms): 871 to 1,420 s each on 16 vCPUs (AMD EPYC).", "r²SCAN+rVV10 elastic constants in VASP, 6 runs (98 to 103 atoms): 1,162 to 3,311 s each on 16 vCPUs (AMD EPYC).", "HSE06 levels in VASP, 4 runs (98 to 103 atoms): 309 to 534 s each on 16 vCPUs (AMD EPYC, Intel Xeon).", "r²SCAN optical spectrum in VASP, 4 runs (98 to 103 atoms): 914 to 1,498 s each on 16 vCPUs (AMD EPYC)."]}